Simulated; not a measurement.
{"formula": "GeTeSe", "space_group": "P2_1/m", "property": "lattice thermal conductivity", "of": {"temperature_K": 300}, "method": {"name": "the phonons' Boltzmann equation with three-phonon, four-phonon and isotope scattering but none by electrons, and wave-like tunnelling between branches, on forces from r²SCAN+rVV10", "program": "The DFT code, phono3py 4.13 and FourPhonon 1.3, with our own scripts for the force constants", "known_error": "In our test of r²SCAN+rVV10 near 300 K on 14 crystals of layers or chains, and none of molecules, it was typically a factor of 1.4 from the measured value, and mostly too high. None of those was a metal or a magnet, or held hydrogen."}, "notes": ["The crystal is taken as perfectly ordered, and any mixing of its elements on one kind of site, as in a solid solution, would usually lower the conductivity, and greatly if their masses differ widely.", "The conductivity is a mean over directions, for the perfect lattice as it is at 0 K, whether or not that survives to this temperature.", "The force constants were fitted to the forces in 244 randomly displaced supercells, without the long-range forces of Born charges, which need a gap.", "Across weak bonds the value is the least sure: in three layered crystals, other random supercells moved it by 11 to 24%, and the ratio of the best direction to the worst by up to 37%.", "The strongest bonds set the cubic forces' share, which says little of a loosely held atom.", "The carriers' medians are weighted by the heat that each mode carries, and that of the free path needn't be the product of the other two. These medians follow whichever modes still carry the heat, so more scattering can raise them.", "The carriers' speed along a direction is only its part that way, and the figures that name no direction are of the mean.", "Branches are counted from the lowest at each wavevector.", "The phonons' mesh has 2,057 wavevectors, and a listed mode's share of the heat is that of all its equivalent wavevectors together. The modes nearest Γ also stand for the longer waves that the mesh misses, so their shares, and those of the lowest frequencies, depend on the mesh.", "Tunnelling between branches is in the conductivity, and is left out of the shares of the heat and of the medians.", "The grains' walls are taken to scatter every phonon. The values by axis within one grain have the bulk crystal's tunnelling.", "The heat capacity and the diffusivity too are the vibrations' alone.", "The supercells' electrons are smeared by 0.2 eV, which weakens any anomaly that comes from the Fermi surface.", "Wavevectors q are in the reciprocal axes of the conventional cell.", "The values leave out spin–orbit coupling.", "The remaining notes are on the crystal's structure and ground state.", "The ground state's two gaps alone don't show whether spin–orbit coupling has inverted the bands."], "caution": "The crystal's structure or ground state is in some doubt; see the notes after the results.", "structure": {"cell": {"a": 6.132, "b": 3.897, "c": 6.969, "beta": 104.24}, "sites": [["Ge", "2e", 0.0153, 0.25, 0.209], ["Te", "2e", 0.6765, 0.25, 0.5243], ["Se", "2e", 0.2391, 0.25, 0.9495]], "relaxed_in": "r²SCAN+rVV10", "starting_structure": "a calculated one from the Alexandria database"}, "values": {"conductivity_W_per_m_K": 1.6, "conductivity_by_axis_W_per_m_K": {"a": 0.78, "b": 2.9, "c": 0.86}, "principal_conductivities_W_per_m_K": [0.64, 1.1, 2.9], "isotopically_pure_conductivity_W_per_m_K": 1.6, "conductivity_in_100_nm_grains_W_per_m_K": 1.2, "conductivity_by_axis_within_one_100_nm_grain_W_per_m_K": {"a": 0.56, "b": 2.4, "c": 0.68}, "frequency_below_which_heat_is_carried_in_100_nm_grains_cm-1": {"50%": 42, "90%": 108}, "percent_of_heat_by_the_lowest_three_branches_in_100_nm_grains": 73, "lattice_thermal_diffusivity_mm2_per_s": 1.0, "isochoric_heat_capacity_MJ_per_m3_K": 1.49, "heat_carriers": {"median_free_path_nm": 14, "median_speed_km_per_s": 1.5, "median_lifetime_ps": 8.2, "percent_of_heat_capacity_that_carries_half_the_heat": 2.2}, "heat_carriers_along_the_best_direction": {"median_speed_km_per_s": 1.4, "median_lifetime_ps": 6.7, "percent_of_heat_capacity_that_carries_half_the_heat": 2.2}, "heat_carriers_along_the_worst_direction": {"median_speed_km_per_s": 0.97, "median_lifetime_ps": 13, "percent_of_heat_capacity_that_carries_half_the_heat": 0.46}, "frequency_below_which_heat_is_carried_cm-1": {"50%": 36, "90%": 100}, "percent_of_heat_by_frequency_cm-1": {"0 to 20": 24, "20 to 40": 33, "40 to 60": 22, "60 to 80": 8, "80 to 100": 4, "100 to 120": 5, "120 to 140": 2, "over 140": 3}, "percent_of_heat_by_branch": {"1": 28, "2": 30, "3": 20, "4": 3, "5": 2, "6": 2, "7 to 18": 15}, "modes_that_carry_the_most_heat": [{"branch": 3, "at": "q = (0, 1/17, 0)", "equivalent_wavevectors": 2, "frequency_cm-1": 20, "speed_km_per_s": 3.8, "lifetime_ps": 47, "percent_of_heat": 2.3}, {"branch": 3, "at": "q = (1/11, 1/17, −1/11)", "equivalent_wavevectors": 4, "frequency_cm-1": 24, "speed_km_per_s": 3.4, "lifetime_ps": 28, "percent_of_heat": 1.7}, {"branch": 2, "at": "q = (0, 1/17, 1/11)", "equivalent_wavevectors": 4, "frequency_cm-1": 13, "speed_km_per_s": 2.4, "lifetime_ps": 49, "percent_of_heat": 1.6}, {"branch": 1, "at": "q = (0, 0, 1/11)", "equivalent_wavevectors": 2, "frequency_cm-1": 6, "speed_km_per_s": 1.7, "lifetime_ps": 170, "percent_of_heat": 1.4}, {"branch": 3, "at": "q = (0, 1/17, 1/11)", "equivalent_wavevectors": 4, "frequency_cm-1": 24, "speed_km_per_s": 3.7, "lifetime_ps": 18, "percent_of_heat": 1.3}, {"branch": 3, "at": "q = (1/11, 1/17, 0)", "equivalent_wavevectors": 4, "frequency_cm-1": 26, "speed_km_per_s": 3.6, "lifetime_ps": 16, "percent_of_heat": 1.2}, {"branch": 3, "at": "q = (0, 0, 1/11)", "equivalent_wavevectors": 2, "frequency_cm-1": 11, "speed_km_per_s": 2.6, "lifetime_ps": 56, "percent_of_heat": 1.1}, {"branch": 2, "at": "q = (1/11, 1/17, 0)", "equivalent_wavevectors": 4, "frequency_cm-1": 14, "speed_km_per_s": 2.1, "lifetime_ps": 44, "percent_of_heat": 1.1}], "heat_capacity_weighted_anharmonic_linewidth_percent_of_frequency": 3.0, "cubic_forces_at_classical_thermal_displacements_percent_of_harmonic": 20, "four_phonon_percent_of_heat_carrying_phonons_scattering": 10, "tunnelling_percent_of_conductivity": 5}, "ground_state": {"method": "r²SCAN+rVV10", "program": "dft", "energy_above_hull_meV_per_atom": 76, "magnetic_order": "none"}, "notes_on_the_results": {"notes": ["The direction of the lowest principal value lies 33° from a.", "In r²SCAN+rVV10 the crystal has no gap, or one of under 0.1 eV. Heat that electrons carry, which is most of a good metal's, is left out, and so is their scattering of phonons. In our test, InAs, InSb and black phosphorus, whose calculated gaps are under 0.1 eV, came within 13% of their measured conductivities. Cu, TiC and θ-TaN came within 15% of the lattice's part in published calculations that have that scattering, but W was 4 times as high. Al was about 2 to 3.5 times as high as published even without it. TiN, HfN, TaC and NbC, which were checked for their high values, were 4 to 9 times as high as published lattice parts.", "The conductivity would be 12% higher without four-phonon scattering, and 3% lower in the relaxation-time approximation.", "Our own correction for the longest sound waves, which phono3py's mesh samples poorly, gives 8% of the conductivity.", "Tunnelling isn't calculated again for the mean values without four-phonon scattering, with one isotope of each element and in grains, but is held at 0.08 W/(m K).", "By the fitted force constants, the lowest optical mode at Γ is 54 cm⁻¹, with 45% of its kinetic energy on Ge, 37% on Se and 18% on Te; and the lowest mode of the waves that double the cell, at q = (1/2, 0, 0), is 18 cm⁻¹, moving the atoms mostly along c, with 37% of its kinetic energy on Ge, 32% on Te and 31% on Se. Under 40 cm⁻¹ the fit can be off by tens of cm⁻¹, and can hide a weak instability.", "A separate calculation of its harmonic spectrum, by frozen waves, found no imaginary mode at its own wavevectors.", "The remaining notes are on the crystal's structure and ground state.", "The ground state's bands, in r²SCAN+rVV10, touch or overlap only slightly, and that functional can close a real gap."]}, "run_times": {"this_property": ["Drawing of randomly displaced supercells: 1 s on 4 vCPUs (Intel Xeon).", "r²SCAN+rVV10 single point, 248 runs: from 10 s (18 atoms, 36 k-points) to 45 s (30 atoms, 60 k-points) on 16 vCPUs (AMD EPYC), summing to 83 min.", "phono3py and FourPhonon, phonon Boltzmann transport with three-phonon scattering and randomly sampled four-phonon processes, after a fit of force constants to given forces (6 atoms, 2,057 three-phonon q-points): 5.8 min on 16 vCPUs (Intel Xeon).", "Together these used 24 vCPU-hours."]}}